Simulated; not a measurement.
{"molecule": "Sc(allyl)3", "what": "How tris(allyl)scandium ionises, takes up an electron and breaks into ions, in the gas", "formula": "C9H15Sc", "ligands": {"allyl": "allyl"}, "about": "Each species is calculated as one molecule in vacuum, in its lowest form found. Molecules are chosen to fill series, and some have never been made.", "series": ["The ions of M(allyl)3, in the gas", "The ions of ScX3, in the gas", "Ions by the loss of allyl from M(allyl)3, in the gas", "Ions by the loss of X from ScX3, in the gas"], "method": {"program": "PySCF 2.15.1, with density fitting. Our own code converges most of its orbitals, by direct minimisation, moves the atoms, and does some of its sums in a faster order.", "structures": "Relaxed in ωB97X-D3(BJ) and def2-TZVP (def2-SVP on C and H past 12 atoms), with core potentials beyond Kr, and with diffuse s and p functions for an anion. Differences of its forces gave the harmonic vibrations. Hirshfeld's charges and spins rest on spherical, spin-restricted Hartree–Fock atoms in their ground configurations, with fractional fillings.", "search": "A neutral's shapes, conformers and spins were searched with the learned potential OrbMol-v2, and then with DFT. Each ion was relaxed in its likely spins, first in def2-SVP, from the neutral's structure, from forms that the potential proposed and, with up to 8 atoms, from stretched and bent ones. It's the lowest form that any start reached, even if its bonds changed. Other isomers weren't searched for, and may lie lower.", "energies": "Differences of single points on those structures, with all electrons and scalar relativity (X2C), in x2c-TZVPPall with diffuse s, p and d functions (on H, x2c-TZVPall with a diffuse s). Each electronic state is the lowest found in ωB97X-D3(BJ), and the other methods start from it. Open shells are unrestricted, and so is a singlet where that was found to lower it. The main method is ωB97M-V, whose VV10 term is added after convergence, and B2GP-PLYP is a double hybrid. Each species has the spin that is lowest in ωB97M-V, unless all three other functionals put another lower. PBE0, and r²SCAN more so, tend to spread a hole or an extra electron too widely, which makes such ions too stable. An anion counts only if it holds its electron, in ωB97M-V and at its own structure, since the energy of one that doesn't depends on the basis.", "shared_terms": "Every method's value includes the same spin–orbit shift, from two-component X2C with Boettger's screening, in a split-valence basis, with 30% exact and 70% non-collinear Slater exchange, whose spin part is scaled where a transition metal's spin would otherwise change. In tests that scaling itself lowered a state by up to 0.14 eV (2% of an ionisation energy), and which states had it isn't recorded. The shift can also miss much of a degenerate level's lowering, which matters most in small radicals of heavy metals. Adiabatic values and thresholds are for 0 K, with the same unscaled zero-point energies. Vertical ones have none. An affinity is positive where the anion lies below the neutral.", "neutrals_whose_search_was_refined_in_PBE0-D3(BJ)_in_dft": ["Sc(allyl)3", "Sc(allyl)2", "allyl"]}, "checks_against_measurements": ["On 24 measured vertical ionisation energies of transition metals' compounds (d⁰ and d¹⁰ halides and oxides, metallocenes and two carbonyls), ωB97M-V is off by a mean of 0.22 eV (2.3%), which passes the limit of 5% that was set beforehand, as do its trends. It had no case like this one, so this counts as unchecked.", "On 23 measured adiabatic ionisation energies of transition metals' compounds (small oxides, carbonyls, Cp compounds and three monofluorides), ωB97M-V is off by a mean of 0.22 eV (2.9%), which passes the limit of 5% that was set beforehand, as do its trends. It had no case like this one, so this counts as unchecked.", "On 36 measured adiabatic electron affinities of transition metals' compounds (mostly oxides and carbonyls, with only two halides), ωB97M-V is off by a mean of 0.20 eV (9.8%), which passes the limit of 12% that was set beforehand, as do its trends. It had no case like this one, so this counts as unchecked.", "On 14 measured vertical detachment energies (two thirds of them of metal halides' closed-shell anions), ωB97M-V is off by a mean of 0.13 eV (2.7%), but that is too few to judge. It gave no value for 1 more. Its mean signed error is -2.0%, and its largest is 0.22 eV. Its differences between related molecules are 17% off, and 5 of the 5 that are clearly not zero have the right sign. The other methods' mean errors are PBE0-D3(BJ) 11.1% on 14, r²SCAN-D4 15.0% on 14, B2GP-PLYP-D3(BJ) 5.4% on 14, CCSD(T) 1.2% on 14.", "On 16 measured thresholds of dissociative ionisation (of halomethanes, three hydrides and three carbonyls), ωB97M-V is off by a mean of 0.25 eV (2.1%), which passes the limit of 3% that was set beforehand, as do its trends. It had no case like this one, so this counts as unchecked.", "Vertical affinities and the other thresholds have no check of their own."], "check_of_the_search": "120 of these molecules, of up to 25 atoms, were drawn at random and calculated again from other starts, with twice the search. Of 63 main-group ones, 59 kept their ionisation energies and adiabatic affinity within 0.05 eV (about 0.5% of an ionisation energy), and in 1 a value changed by over 0.2 eV or only one search found the ion. Of 57 with a transition metal, 54 kept their ionisation energies and adiabatic affinity within 0.05 eV (about 0.5% of an ionisation energy), and in none a value changed by over 0.2 eV or only one search found the ion.", "check_in_a_second_code": "Psi4 1.11 repeated ωB97M-V's single points for 56 small molecules drawn at random, from its own first guess and with no search for the electronic state. Of 99 adiabatic ionisation energies and affinities, 88 agree within 0.02 eV (about 0.2% of an ionisation energy, or 1% of an affinity), and 9 differ by over 0.1 eV. In 8 of those Psi4's total energies are the higher, as they would be if it stopped in a higher state. The median difference is 0.3 meV. ", "doubts": ["Some of these results are doubtful; see the notes after them."], "ionisation": {"vertical_ionisation_energy": {"eV": {"ωB97M-V": 7.62, "PBE0-D3(BJ)": 7.26, "r²SCAN-D4": 7.1, "B2GP-PLYP-D3(BJ)": 7.52}, "agreement": "They agree on its sign, and span 0.52 eV (7% of ωB97M-V's).", "of_which_eV": {"spin–orbit": 0.0}}, "adiabatic_ionisation_energy": {"eV": {"ωB97M-V": 7.14, "PBE0-D3(BJ)": 7.04, "r²SCAN-D4": 7.0, "B2GP-PLYP-D3(BJ)": 7.16}, "agreement": "They agree on its sign, and span 0.16 eV (2% of ωB97M-V's).", "of_which_eV": {"zero-point": -0.02, "spin–orbit": 0.0}}, "the_ion's_relaxation_from_the_neutral's_structure_in_ωB97M-V_eV": -0.45, "the_orbital_that_is_emptied_in_ωB97M-V": {"percent_on": {"C 2p": 95}, "rms_radius_Å": 2.5, "without_that_electron_it_is_a": "doublet"}}, "attachment": {"adiabatic_electron_affinity": {"eV": {"ωB97M-V": 0.4, "PBE0-D3(BJ)": 0.51, "r²SCAN-D4": 0.57, "B2GP-PLYP-D3(BJ)": 0.39}, "agreement": "They agree on its sign, and span 0.18 eV (45% of ωB97M-V's).", "of_which_eV": {"zero-point": 0.13, "spin–orbit": 0.0}}, "anion's_vertical_detachment_energy": {"eV": {"ωB97M-V": 0.56, "PBE0-D3(BJ)": 0.65, "r²SCAN-D4": 0.71, "B2GP-PLYP-D3(BJ)": 0.54}, "agreement": "They agree on its sign, and span 0.17 eV (30% of ωB97M-V's).", "of_which_eV": {"spin–orbit": 0.0}}, "the_extra_electron's_orbital_in_the_relaxed_anion_in_ωB97M-V": {"percent_on": {"C 2p": 39, "Sc 3d": 38, "Sc 4s": 6, "beyond the free atoms' filled and partly filled shells": 13}, "rms_radius_Å": 2.1, "without_that_electron_it_is_a": "singlet"}, "notes": ["At the neutral's structure, Sc(allyl)3⁻ isn't bound in these calculations, so no vertical affinity is given."]}, "breaking": {"a_threshold_is": "The least energy that an electron has to bring, for two parts at rest in their lowest forms. An ion can appear later than that, since no barrier or rate of breaking is calculated, and attachment happens only at the molecule's resonances, which aren't calculated either. A negative threshold means that the step gives out energy. To break a bond into neutrals or an ion pair, an electron usually has to excite the molecule first, which can take several eV more than the energy given. Only the breaks that are listed were calculated, and another, such as one within a ligand or the loss of H2 or HX, may need less.", "breaks": [{"parts": [{"species": "Sc(allyl)2", "name": "bis(allyl)scandium", "spins": {"Sc(allyl)2": "doublet", "Sc(allyl)2⁺": "singlet", "Sc(allyl)2⁻": "singlet"}, "in_ωB97M-V_eV": {"adiabatic ionisation energy": 5.25, "adiabatic electron affinity": 0.41}}, {"species": "allyl", "name": "allyl radical", "spins": {"allyl": "doublet", "allyl⁺": "singlet", "allyl⁻": "singlet"}, "in_ωB97M-V_eV": {"adiabatic ionisation energy": 8.01, "adiabatic electron affinity": 0.49}}], "thresholds": [{"bond dissociation energy at 0 K": "Sc(allyl)3 → Sc(allyl)2 + allyl", "eV": {"ωB97M-V": 2.98, "PBE0-D3(BJ)": 2.81, "r²SCAN-D4": 2.8, "B2GP-PLYP-D3(BJ)": 3.17}, "agreement": "They agree on its sign, and span 0.37 eV (12% of ωB97M-V's).", "of_which_eV": {"zero-point": -0.15, "spin–orbit": 0.0}}, {"dissociative ionisation": "e⁻ + Sc(allyl)3 → Sc(allyl)2⁺ + allyl + 2 e⁻", "eV": {"ωB97M-V": 8.23, "PBE0-D3(BJ)": 8.12, "r²SCAN-D4": 8.09, "B2GP-PLYP-D3(BJ)": 8.33}, "agreement": "They agree on its sign, and span 0.24 eV (3% of ωB97M-V's).", "of_which_eV": {"zero-point": -0.07, "spin–orbit": 0.0}, "dissociation_energy_of_Sc(allyl)3⁺_into_these_in_ωB97M-V_eV": 1.09}, {"dissociative ionisation": "e⁻ + Sc(allyl)3 → Sc(allyl)2 + allyl⁺ + 2 e⁻", "eV": {"ωB97M-V": 10.99, "PBE0-D3(BJ)": 11.0, "r²SCAN-D4": 11.1, "B2GP-PLYP-D3(BJ)": 11.14}, "agreement": "They agree on its sign, and span 0.15 eV (1% of ωB97M-V's).", "of_which_eV": {"zero-point": -0.08, "spin–orbit": 0.0}, "dissociation_energy_of_Sc(allyl)3⁺_into_these_in_ωB97M-V_eV": 3.85}, {"dissociative attachment": "e⁻ + Sc(allyl)3 → Sc(allyl)2⁻ + allyl", "eV": {"ωB97M-V": 2.57, "PBE0-D3(BJ)": 2.44, "r²SCAN-D4": 2.43, "B2GP-PLYP-D3(BJ)": 2.61}, "agreement": "They agree on its sign, and span 0.18 eV (7% of ωB97M-V's).", "of_which_eV": {"zero-point": -0.21, "spin–orbit": 0.0}, "dissociation_energy_of_Sc(allyl)3⁻_into_these_in_ωB97M-V_eV": 2.97}, {"dissociative attachment": "e⁻ + Sc(allyl)3 → Sc(allyl)2 + allyl⁻", "eV": {"ωB97M-V": 2.49, "PBE0-D3(BJ)": 2.41, "r²SCAN-D4": 2.46, "B2GP-PLYP-D3(BJ)": 2.7}, "agreement": "They agree on its sign, and span 0.29 eV (12% of ωB97M-V's).", "of_which_eV": {"zero-point": -0.22, "spin–orbit": 0.0}, "dissociation_energy_of_Sc(allyl)3⁻_into_these_in_ωB97M-V_eV": 2.89}, {"ion pair": "e⁻ + Sc(allyl)3 → Sc(allyl)2⁺ + allyl⁻ + e⁻", "eV": {"ωB97M-V": 7.75, "PBE0-D3(BJ)": 7.72, "r²SCAN-D4": 7.76, "B2GP-PLYP-D3(BJ)": 7.87}, "agreement": "They agree on its sign, and span 0.15 eV (2% of ωB97M-V's).", "of_which_eV": {"zero-point": -0.15, "spin–orbit": 0.0}}]}], "notes": ["In ωB97M-V the lowest dissociative ionisation here is e⁻ + Sc(allyl)3 → Sc(allyl)2⁺ + allyl + 2 e⁻, at 8.23 eV. It's the lowest in the other methods too.", "In ωB97M-V the lowest dissociative attachment here is e⁻ + Sc(allyl)3 → Sc(allyl)2 + allyl⁻, at 2.49 eV. Another is lower in r²SCAN-D4 and B2GP-PLYP-D3(BJ)."]}, "structures": [{"species": "Sc(allyl)3", "spin": "singlet", "in_ωB97X-D3(BJ)": {"parts": [{"part": "Sc", "count": 1, "Hirshfeld_charge_e": 0.41}, {"part": "allyl", "count": 1, "distances_Å": {"Sc–C": [2.337, 2.427, 2.431]}, "Hirshfeld_charge_e": -0.14}, {"part": "allyl", "count": 1, "distances_Å": {"Sc–C": [2.363, 2.371, 2.423]}, "Hirshfeld_charge_e": -0.13}, {"part": "allyl", "count": 1, "distances_Å": {"Sc–C": [2.383, 2.388, 2.442]}, "Hirshfeld_charge_e": -0.14}], "angles_degrees": {"allyl–Sc–allyl": [109, 122, 129]}, "zero_point_energy_eV": 5.68, "atoms_Å": "Sc 0.000 0.000 0.000; C 2.017 -0.243 -1.154; C 2.260 -0.892 0.074; C 2.017 -0.315 1.312; H 2.164 -0.782 -2.093; H 2.188 0.843 -1.205; H 2.378 -1.984 0.047; H 2.030 0.779 1.420; H 2.104 -0.892 2.235; C -1.528 -0.762 1.633; C -0.968 -1.930 1.101; C -0.880 -2.185 -0.269; H -1.483 -0.561 2.705; H -2.351 -0.280 1.086; H -0.329 -2.528 1.764; H -1.629 -1.741 -0.944; H -0.349 -3.059 -0.649; C -1.276 1.250 -1.577; C -1.331 2.008 -0.403; C -0.211 2.351 0.361; H -2.192 0.946 -2.088; H -0.370 1.294 -2.201; H -2.312 2.104 0.082; H 0.749 2.505 -0.153; H -0.326 2.864 1.318"}}, {"species": "Sc(allyl)3⁺", "spin": "doublet", "⟨S²⟩_in_ωB97M-V": 0.78, "starts_relaxed": {"by the learned potential": 28, "by DFT": 2}, "in_ωB97X-D3(BJ)": {"parts": [{"part": "Sc", "count": 1, "Hirshfeld_charge_e": 0.5, "Hirshfeld_spin": 0.09}, {"part": "allyl", "count": 1, "distances_Å": {"Sc–C": [2.298, 2.301, 2.398]}, "Hirshfeld_charge_e": 0.03, "Hirshfeld_spin": 0.01}, {"part": "allyl", "count": 1, "distances_Å": {"Sc–C": [2.685, 2.725, 2.786]}, "Hirshfeld_charge_e": 0.42, "Hirshfeld_spin": 0.89}, {"part": "allyl", "count": 1, "distances_Å": {"Sc–C": [2.255, 2.373, 2.407]}, "Hirshfeld_charge_e": 0.04, "Hirshfeld_spin": 0.01}], "angles_degrees": {"allyl–Sc–allyl": [114, 118, 126]}, "zero_point_energy_eV": 5.658, "atoms_Å": "Sc 0.000 0.000 0.000; C 2.099 0.225 -0.909; C 2.285 -0.720 0.104; C 1.755 -0.536 1.388; H 2.413 0.028 -1.936; H 2.058 1.289 -0.623; H 2.599 -1.733 -0.185; H 1.682 0.498 1.774; H 1.853 -1.309 2.155; C -0.748 -2.656 -0.386; C -1.804 -1.976 0.226; C -1.741 -1.446 1.517; H -0.836 -3.035 -1.408; H 0.160 -2.904 0.177; H -2.722 -1.820 -0.353; H -0.861 -1.615 2.153; H -2.595 -0.923 1.957; C -0.872 2.057 0.303; C -0.706 2.021 -1.101; C -1.135 0.942 -1.859; H -0.464 2.887 0.885; H -1.805 1.628 0.710; H 0.023 2.707 -1.552; H -2.023 0.381 -1.521; H -0.891 0.851 -2.920"}}, {"species": "Sc(allyl)3⁻", "spin": "doublet", "⟨S²⟩_in_ωB97M-V": 0.75, "starts_relaxed": {"by the learned potential": 28, "by DFT": 3}, "in_ωB97X-D3(BJ)": {"parts": [{"part": "Sc", "count": 1, "Hirshfeld_charge_e": 0.3, "Hirshfeld_spin": 0.48}, {"part": "allyl", "count": 1, "distances_Å": {"Sc–C": [2.346, 2.366, 2.437]}, "Hirshfeld_charge_e": -0.48, "Hirshfeld_spin": 0.26}, {"part": "allyl", "count": 1, "distances_Å": {"Sc–C": [2.381, 2.403, 2.482]}, "Hirshfeld_charge_e": -0.43, "Hirshfeld_spin": 0.17}, {"part": "allyl", "count": 1, "distances_Å": {"Sc–C": [2.447, 2.466, 2.492]}, "Hirshfeld_charge_e": -0.39, "Hirshfeld_spin": 0.08}], "angles_degrees": {"allyl–Sc–allyl": [108, 126]}, "zero_point_energy_eV": 5.547, "atoms_Å": "Sc 0.000 0.000 0.000; C 2.046 -0.463 -1.095; C 2.165 -0.865 0.266; C 2.027 0.020 1.354; H 2.142 -1.215 -1.884; H 2.389 0.546 -1.371; H 2.128 -1.942 0.477; H 2.318 1.072 1.246; H 2.024 -0.372 2.376; C -1.360 -1.114 1.605; C -0.872 -2.117 0.730; C -1.098 -2.129 -0.651; H -1.117 -1.154 2.671; H -2.310 -0.617 1.353; H -0.089 -2.780 1.120; H -1.991 -1.650 -1.070; H -0.590 -2.857 -1.290; C -1.325 1.241 -1.708; C -1.257 2.026 -0.553; C -0.099 2.462 0.105; H -2.289 0.896 -2.091; H -0.475 1.193 -2.400; H -2.193 2.115 0.021; H 0.846 2.546 -0.450; H -0.162 3.014 1.046"}}], "notes_on_the_results": {"doubts": ["The methods disagree on the spin of Sc(allyl)2⁻: the triplet is lower in PBE0-D3(BJ) and r²SCAN-D4, by up to 0.14 eV. The relaxed Sc(allyl)2⁻ is taken as the singlet in every method."]}, "run_times": ["ωB97X-D3(BJ) relaxations of a neutral species, with its vibrations, and its single points in four functionals and with spin–orbit coupling, and its ions at that structure, its Hartree–Fock orbitals and its dipole in small fields, in PySCF (25 atoms): 1,022 s on 16 vCPUs (Intel Xeon).", "search over the ions' shapes, conformers and spins, with the learned potential OrbMol-v2, 3 runs (8 to 25 atoms): 38 to 259 s each on 4 vCPUs (AMD EPYC).", "ωB97X-D3(BJ) relaxations of a cation, with its vibrations, and its single points in four functionals and with spin–orbit coupling, in PySCF (25 atoms): 1,695 s on 16 vCPUs (AMD EPYC).", "ωB97X-D3(BJ) relaxations of an anion, with its vibrations, and its single points in four functionals and with spin–orbit coupling, in PySCF (25 atoms): 2,008 s on 16 vCPUs (AMD EPYC).", "ωB97X-D3(BJ) relaxations of a neutral species, with its vibrations, and its single points in four functionals and with spin–orbit coupling, and its ions at that structure, its Hartree–Fock orbitals and its dipole in small fields, in PySCF (17 atoms): 1,237 s on 8 vCPUs (AMD EPYC).", "ωB97X-D3(BJ) relaxations of a cation, with its vibrations, and its single points in four functionals and with spin–orbit coupling, in PySCF (17 atoms): 894 s on 8 vCPUs (AMD EPYC).", "ωB97X-D3(BJ) relaxations of an anion, with its vibrations, and its single points in four functionals and with spin–orbit coupling, in PySCF (17 atoms): 1,432 s on 8 vCPUs (AMD EPYC).", "ωB97X-D3(BJ) relaxations of a neutral species, with its vibrations, and its single points in four functionals and with spin–orbit coupling, and its ions at that structure, its Hartree–Fock orbitals and its dipole in small fields, in PySCF (8 atoms): 275 s on 4 vCPUs (AMD EPYC).", "ωB97X-D3(BJ) relaxations of a cation, with its vibrations, and its single points in four functionals and with spin–orbit coupling, in PySCF (8 atoms): 130 s on 4 vCPUs (AMD EPYC).", "ωB97X-D3(BJ) relaxations of an anion, with its vibrations, and its single points in four functionals and with spin–orbit coupling, in PySCF (8 atoms): 205 s on 4 vCPUs (AMD EPYC)."]}